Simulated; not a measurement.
{"formula": "Cd2BrCl3", "space_group": "Pm", "property": "spin–orbit splittings at the band edges", "method": {"name": "r²SCAN with spin–orbit coupling", "program": "dft", "known_error": "In our tests on 11 semiconductors with no atom heavier than tellurium, r²SCAN's split-off energies were typically 5% under the measured ones (in Carrier and Wei, arXiv:cond-mat/0403409), while its gaps are usually too narrow, and its spin splittings have had only one test against measurement (Sakano et al., arXiv:1205.3005)."}, "notes": ["The bands, and so the gap, were made self-consistent with spin–orbit coupling, with no atom moved.", "Coordinates of k are in the reciprocal axes of the conventional cell.", "The remaining notes are on the crystal's structure and ground state.", "The gap of a halide in r²SCAN+rVV10 is typically 25 to 35% too narrow, by our tests."], "caution": "Some of these results are doubtful; see the notes after them.", "values": {"r²SCAN_gap_without_the_coupling_eV": 3.75, "r²SCAN_gap_with_the_coupling_eV": 3.66, "valence_top_at": "near k = (0.01, 0.01, 0.01)", "conduction_bottom_at": "Γ", "valence_spin_splitting_meV": 15, "valence_spin_splitting_coefficient_α_eV_Å": 0.34, "conduction_spin_splitting_meV": 0, "conduction_spin_splitting_coefficient_α_eV_Å": 0.07}, "structure": {"cell": {"a": 6.372, "b": 3.873, "c": 6.694, "beta": 110.38}, "sites": [["Cd", "1a", 0, 0, 0], ["Cd", "1b", 0.0025, 0.5, 0.5037], ["Br", "1a", 0.7337, 0, 0.2466], ["Cl", "1a", 0.2407, 0, 0.7476], ["Cl", "1b", 0.2383, 0.5, 0.2473], ["Cl", "1b", 0.7617, 0.5, 0.7557]], "relaxed_in": "r²SCAN+rVV10", "starting_structure": "a calculated one from the Open Quantum Materials Database"}, "ground_state": {"method": "r²SCAN+rVV10", "program": "dft", "energy_above_hull_meV_per_atom": 3, "magnetic_order": "none"}, "notes_on_the_results": {"notes": ["Without the coupling, the valence edge at Γ has three levels within 323 meV. With it, the second pair of levels there lies 188 meV lower than the first, and the third 469 meV lower. The closest fit to one threefold level has a split-off energy of 281 meV. That doesn't count as a value, since levels so far apart may be unrelated, and fit by chance.", "Without the coupling, the conduction edge isn't a threefold level that lies clear of the other bands, so it gets no split-off energy.", "Spins at the valence edge: the band's two branches lie 15 meV apart. The edge lies 0.025 Å⁻¹ from Γ, where time reversal makes them meet, and 3.9 meV higher than the band there. Near Γ they part by 2αk, with a linear coefficient α of 0.34 eV Å along [0 1 0], 0.07 roughly along [1 0 −2], and next to nothing at right angles to both. The spins keep mostly to one axis, along [1 0 3]. Their component along it makes up 99% of their squared length, with each direction of k weighted by its splitting squared. Rashba's pattern makes up 58% of the spins' squared length, with the same weights.", "Spins at the conduction edge: the band's two branches lie within 1 meV of each other. Near Γ they part by 2αk, with a linear coefficient α of 0.07 eV Å across [3 0 1] and next to nothing along it. The spins circle round the point at right angles to k, in Rashba's pattern. Their component along any one axis makes up at most 53% of their squared length, with each direction of k weighted by its splitting squared. Rashba's pattern makes up 100% of the spins' squared length, with the same weights."]}, "run_times": {"this_property": ["r²SCAN single point, 2 runs (6 atoms): 9 s (54 k-points) and 13 s (240 k-points) on 4 vCPUs (Intel Xeon).", "r²SCAN single point with band energies, 2 runs (6 atoms, 54 k-points): 7 s (bands at 5 k-points) and 25 s (bands at 136 k-points) on 4 vCPUs (Intel Xeon).", "r²SCAN+SOC single point with band energies (6 atoms, 54 k-points, with a search for the band edges over many further k-points): 21 s on 16 vCPUs (Intel Xeon).", "Together these used 9.2 vCPU-minutes."]}}